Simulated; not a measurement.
{"material": "amorphous SiO₂/largely crystalline HfO₂ with an oxide layer of Tl, at 3.6×10¹⁴ cations/cm²", "family": "thinner and thicker dipole layers between amorphous silica and largely crystalline hafnia", "design": {"dopant": "Tl", "codopant": null, "share": 50, "cations": 4}, "added_cations_1e14_per_cm2": {"Tl": 3.63}, "method": "Learned potentials made this structure. NEP89 quenched the two films, and PET-MAD relaxed them, and then, with every mass set to 25 u, melted the middle of the stack at 5000 K, held it at 3200 K for 4.5 ps, cooled it to 1400 K in 9 ps and then to 100 K, and relaxed it. r²SCAN at 500 eV (PAW, Γ point, dipole correction) then relaxed it for up to 12 steps, towards 0.12 eV/Å. Atoms tagged 0 stayed where the potentials put them, and those tagged 2 moved as one body. The undoped stacks' and crystalline oxides' values were calculated beforehand in the DFT code, with the same PAW files. A threshold shift is the vacuum step of a blank, which is the same stack with a layer of HfO₂, less this stack's. The blank's layer has as many cations as this one. What HSE06 adds to the blank is taken from a blank with eight. No cell was tested for whether bonds still join the silica to the hafnia.", "check_against_measurements": "At this dose the method failed its check. With La, Al and Y, mean shifts from the blank were 0.165 V off, where predicting no shift gives 0.166, though the three came out in the measured order. From the stack with no layer, which wasn't the check's zero, they were 0.05 V off. The measured values were interpolated or scaled from other doses, and the other elements and quantities are unchecked at this one. No measured shift was compared for Tl.", "limits": "There is no silicon channel, gate metal or fixed charge, and the layer was put at the interface by hand. The potentials have no explicit long-range electrostatics. PET-MAD's energies favour large dipoles more than r²SCAN's do, so it probably exaggerates differences between layers. The slab's free faces can set its gap. The melt's height is fixed by an assumed volume for each oxide, which the added thickness mostly repeats.", "note": "This is one small glass. Its step scatters from glass to glass by 0.6 to 1.2 V, depending on the layer, so only the mean of many is a prediction. A state's shares are as the DFT code divides it among the atoms, and another division would give other shares.", "zero_of_the_shifts": "The blank only adds HfO₂ to HfO₂, which should shift nothing, yet its vacuum step lies 0.21 ± 0.05 V from that of the stack with no layer, for an unknown cause. So the zero of these shifts is unsure by about that much, and those from the blank were mostly more negative than the measured ones.", "threshold_shift_of_all_cells_V": {"mean": -0.675, "standard_error": 0.078, "cells": 127, "mean_from_the_stack_with_no_layer": -0.463}, "r2SCAN": {"vacuum_step_hafnia_less_silica_eV": -0.752, "slab_gap_eV": 3.969, "highest_filled_state_shares": {"O": 0.82, "Si": 0.04, "Hf": 0.0, "Tl": 0.14}, "lowest_empty_state_shares": {"O": 0.38, "Si": 0.03, "Hf": 0.02, "Tl": 0.57}, "threshold_shift_V": -0.639, "largest_force_left_eV_per_angstrom": 0.072, "dopants": {"Tl": {"effective_coordination_number": 2.81, "oxygen_bond_angstrom": 2.646, "share_of_its_oxygens_on_Si": 0.89, "share_of_its_oxygens_on_Hf": 0.44}}, "Si_O_Si_bridges": 40, "oxygens_on_one_Si": 16, "O_O_bonds": 0}, "structure_from_the_learned_potentials": {"cell_angstrom": [10.5, 10.5, 28.0], "elements": "O O O O O O O O O O Si O O Si O Si O Si Si Si O O Si O Si Si O O O O O O O O O Si Si Si Si O O O O Si Si Si Si O O O O O O Si O Si Si Si O Si Si O O O Si O O O O O O O O O Hf O O Hf O O O O Hf Hf O Hf Hf O O O O O O O Hf Hf Hf O O O Hf O O O O Hf O O O O O Hf Hf O O O O Hf O O O Hf Hf O O Hf Hf O O O Hf O Hf O O Hf Hf O Hf O Hf O O O O Tl O Tl Tl Tl", "tags": "111111010110011001101100110001111110100000001100101011010100010101000000212212122222111121121111122112211112221212222211212122112222211111212211111111", "positions_angstrom": [[10.491, 5.823, 15.436], [3.494, 8.737, 11.494], [9.938, 10.185, 11.089], [1.443, 0.587, 9.957], [9.724, 4.866, 11.082], [1.007, 2.975, 11.441], [4.453, 9.65, 6.798], [7.582, 0.357, 11.461], [8.537, 1.467, 6.35], [7.957, 6.952, 10.279], [4.374, 8.144, 10.342], [7.376, 3.233, 5.037], [0.946, 4.693, 7.039], [1.47, 5.783, 16.189], [5.345, 0.469, 10.705], [6.876, 3.673, 8.96], [5.668, 2.308, 6.562], [4.296, 4.719, 15.757], [1.866, 2.154, 10.303], [7.638, 4.477, 6.078], [7.448, 4.616, 10.079], [7.0, 2.108, 9.395], [7.037, 1.801, 5.822], [3.736, 7.984, 8.857], [3.047, 1.311, 18.362], [0.031, 10.343, 9.57], [4.227, 7.091, 6.451], [0.634, 2.072, 6.63], [2.06, 8.692, 6.932], [10.174, 4.159, 13.491], [2.84, 5.465, 15.368], [5.088, 6.636, 10.832], [4.876, 3.697, 14.593], [9.228, 2.18, 12.05], [8.583, 4.749, 17.072], [10.15, 5.696, 7.062], [9.013, 0.572, 12.112], [1.544, 3.213, 7.368], [5.978, 0.838, 9.209], [6.539, 0.26, 5.445], [0.088, 8.867, 8.764], [5.784, 6.479, 8.427], [7.687, 3.846, 7.576], [4.573, 2.698, 7.688], [6.137, 0.633, 12.097], [6.37, 7.066, 9.85], [0.469, 8.68, 7.182], [9.09, 5.178, 5.937], [5.938, 8.635, 9.972], [5.279, 3.87, 8.602], [5.974, 2.111, 12.833], [10.352, 9.984, 6.406], [3.304, 2.18, 10.953], [6.191, 2.712, 14.358], [9.738, 0.863, 8.537], [10.125, 3.542, 12.03], [5.798, 6.813, 6.82], [8.782, 5.558, 9.977], [4.536, 1.378, 8.644], [9.944, 0.983, 6.936], [3.575, 8.362, 7.268], [5.907, 10.082, 13.314], [6.461, 5.6, 5.991], [4.381, 0.787, 17.625], [6.073, 9.755, 6.661], [4.078, 3.837, 17.057], [9.519, 5.755, 8.556], [6.605, 8.215, 6.509], [3.15, 3.108, 7.027], [6.627, 10.364, 8.077], [1.504, 2.949, 8.956], [10.481, 7.232, 6.665], [4.666, 1.303, 21.146], [0.763, 9.947, 17.274], [1.164, 8.024, 22.536], [1.161, 9.278, 20.952], [10.127, 2.717, 18.953], [6.412, 5.44, 21.435], [2.91, 5.135, 19.34], [1.166, 6.553, 21.148], [6.412, 4.065, 22.906], [8.16, 9.28, 20.953], [9.913, 5.441, 21.435], [4.665, 2.773, 22.537], [2.762, 10.485, 19.288], [1.447, 3.654, 18.925], [10.187, 1.171, 17.542], [1.689, 1.87, 17.668], [8.163, 6.556, 21.145], [9.826, 5.19, 19.332], [3.265, 2.608, 19.307], [1.166, 4.027, 20.956], [6.345, 7.973, 18.685], [6.517, 10.47, 19.205], [9.85, 6.316, 17.698], [1.326, 8.792, 18.714], [6.475, 1.175, 17.55], [2.915, 1.625, 22.963], [2.913, 4.066, 22.914], [5.259, 9.029, 16.63], [8.192, 3.722, 18.822], [9.908, 1.626, 22.963], [2.915, 6.876, 22.963], [6.48, 5.174, 19.277], [6.305, 1.408, 15.39], [6.428, 7.447, 16.652], [1.042, 4.582, 17.204], [6.413, 9.316, 22.911], [8.164, 1.308, 21.137], [4.663, 6.555, 21.144], [7.222, 8.097, 14.861], [9.911, 0.19, 21.436], [4.739, 4.204, 18.924], [6.412, 6.874, 22.962], [9.913, 6.876, 22.961], [4.669, 9.279, 20.95], [4.66, 4.028, 20.954], [2.913, 0.19, 21.435], [3.178, 8.042, 18.66], [10.127, 2.151, 15.752], [1.162, 1.303, 21.152], [4.709, 9.202, 18.644], [4.665, 8.024, 22.535], [9.62, 0.016, 19.242], [2.914, 9.317, 22.904], [8.163, 2.774, 22.532], [7.342, 10.043, 14.842], [7.89, 10.147, 16.881], [8.163, 4.032, 20.95], [6.418, 1.623, 22.96], [8.162, 8.025, 22.536], [9.912, 4.068, 22.907], [6.416, 0.188, 21.435], [6.202, 2.751, 18.746], [7.546, 3.553, 14.539], [9.364, 3.84, 15.328], [8.252, 9.039, 18.792], [8.367, 7.539, 17.233], [1.163, 2.776, 22.54], [8.892, 10.471, 13.634], [2.914, 5.438, 21.44], [9.908, 9.318, 22.908], [10.007, 7.884, 19.053], [5.364, 5.888, 16.053], [8.234, 2.113, 17.543], [3.775, 4.298, 11.953], [1.246, 7.098, 17.149], [2.847, 0.321, 12.58], [9.403, 7.16, 13.485], [4.414, 7.872, 13.666]]}, "structure_after_r2SCAN": {"cell_angstrom": [10.5, 10.5, 28.0], "elements": "O O O O O O O O O O Si O O Si O Si O Si Si Si O O Si O Si Si O O O O O O O O O Si Si Si Si O O O O Si Si Si Si O O O O O O Si O Si Si Si O Si Si O O O Si O O O O O O O O O Hf O O Hf O O O O Hf Hf O Hf Hf O O O O O O O Hf Hf Hf O O O Hf O O O O Hf O O O O O Hf Hf O O O O Hf O O O Hf Hf O O Hf Hf O O O Hf O Hf O O Hf Hf O Hf O Hf O O O O Tl O Tl Tl Tl", "tags": "111111010110011001101100110001111110100000001100101011010100010101000000212212122222111121121111122112211112221212222211212122112222211111212211111111", "positions_angstrom": [[11.009, 5.825, 15.182], [3.516, 8.688, 11.518], [10.148, 10.27, 11.078], [1.588, 0.523, 9.74], [9.789, 4.774, 10.972], [0.979, 2.724, 11.379], [4.453, 9.65, 6.798], [7.725, 0.168, 11.311], [8.537, 1.467, 6.35], [7.968, 6.924, 10.284], [4.376, 8.114, 10.343], [7.376, 3.233, 5.037], [0.946, 4.693, 7.039], [1.989, 5.794, 15.901], [5.407, 0.43, 10.702], [6.876, 3.673, 8.96], [5.668, 2.308, 6.562], [4.77, 4.647, 15.56], [1.936, 2.066, 10.23], [7.638, 4.477, 6.078], [7.447, 4.606, 10.084], [6.998, 2.108, 9.387], [7.037, 1.801, 5.822], [3.736, 7.984, 8.857], [3.656, 1.357, 18.067], [0.112, 10.355, 9.522], [4.227, 7.091, 6.451], [0.634, 2.072, 6.63], [2.06, 8.692, 6.932], [10.381, 4.148, 13.335], [3.357, 5.413, 15.108], [5.096, 6.602, 10.826], [5.318, 3.718, 14.33], [9.144, 2.189, 11.974], [9.04, 4.983, 16.807], [10.15, 5.696, 7.062], [9.094, 0.56, 12.039], [1.544, 3.213, 7.368], [5.978, 0.838, 9.209], [6.539, 0.26, 5.445], [0.088, 8.867, 8.764], [5.784, 6.479, 8.427], [7.687, 3.846, 7.576], [4.573, 2.698, 7.688], [6.323, 0.505, 12.021], [6.383, 7.043, 9.855], [0.469, 8.68, 7.182], [9.09, 5.178, 5.937], [5.941, 8.606, 9.978], [5.279, 3.87, 8.602], [6.292, 2.003, 12.699], [10.352, 9.984, 6.406], [3.352, 2.166, 10.928], [6.588, 2.66, 14.166], [9.738, 0.863, 8.537], [10.162, 3.456, 11.925], [5.798, 6.813, 6.82], [8.791, 5.53, 9.971], [4.536, 1.378, 8.644], [9.944, 0.983, 6.936], [3.575, 8.362, 7.268], [6.089, 9.968, 13.248], [6.461, 5.6, 5.991], [5.016, 0.798, 17.387], [6.073, 9.755, 6.661], [4.556, 3.68, 16.806], [9.519, 5.755, 8.556], [6.605, 8.215, 6.509], [3.15, 3.108, 7.027], [6.627, 10.364, 8.077], [1.504, 2.949, 8.956], [10.481, 7.232, 6.665], [5.276, 1.359, 20.834], [1.356, 9.995, 16.932], [1.774, 8.08, 22.224], [1.771, 9.334, 20.641], [10.674, 2.776, 18.583], [7.022, 5.495, 21.123], [3.515, 5.17, 19.02], [1.776, 6.608, 20.836], [7.022, 4.12, 22.594], [8.77, 9.336, 20.641], [10.523, 5.497, 21.124], [5.275, 2.828, 22.225], [3.346, 10.526, 18.984], [2.034, 3.659, 18.635], [10.76, 1.21, 17.171], [2.281, 1.891, 17.387], [8.773, 6.611, 20.834], [10.396, 5.264, 19.031], [3.861, 2.626, 19.052], [1.776, 4.082, 20.644], [6.932, 8.033, 18.455], [7.15, 10.551, 18.924], [10.446, 6.422, 17.421], [1.954, 8.862, 18.365], [7.119, 1.3, 17.286], [3.525, 1.68, 22.651], [3.523, 4.121, 22.602], [6.095, 9.077, 16.309], [8.778, 3.852, 18.513], [10.518, 1.682, 22.651], [3.525, 6.932, 22.652], [7.057, 5.273, 18.937], [6.658, 1.397, 15.232], [7.044, 7.286, 16.531], [1.587, 4.647, 16.973], [7.023, 9.372, 22.599], [8.774, 1.364, 20.825], [5.273, 6.61, 20.832], [7.728, 7.894, 14.684], [10.521, 0.246, 21.124], [5.322, 4.252, 18.612], [7.022, 6.929, 22.651], [10.523, 6.932, 22.65], [5.279, 9.335, 20.639], [5.27, 4.083, 20.643], [3.523, 0.246, 21.124], [3.832, 8.134, 18.225], [10.799, 2.192, 15.421], [1.772, 1.358, 20.841], [5.343, 9.294, 18.38], [5.275, 8.08, 22.223], [10.245, 0.102, 18.938], [3.524, 9.373, 22.593], [8.773, 2.83, 22.22], [7.508, 9.847, 14.784], [8.562, 10.329, 16.668], [8.773, 4.088, 20.638], [7.028, 1.679, 22.648], [8.772, 8.08, 22.225], [10.522, 4.123, 22.595], [7.026, 0.243, 21.123], [6.851, 2.823, 18.523], [7.935, 3.496, 14.371], [9.74, 3.776, 15.203], [8.874, 9.151, 18.501], [8.965, 7.671, 16.986], [1.773, 2.831, 22.228], [8.997, 10.48, 13.549], [3.524, 5.493, 21.128], [10.518, 9.373, 22.596], [10.648, 7.97, 18.758], [5.815, 5.786, 16.033], [8.8, 2.407, 17.006], [3.687, 4.303, 11.913], [1.842, 7.156, 16.809], [2.932, 0.326, 12.656], [9.876, 7.199, 13.306], [4.699, 7.742, 13.54]]}, "run_times": ["melt and quench of 2 cells with the learned potential PET-MAD, 64 runs (150 atoms): 1,851 to 4,333 s each on 4 vCPUs (AMD EPYC, Intel Xeon).", "r²SCAN relaxation, 127 runs (150 atoms): 107 to 1,980 s each on 16 vCPUs (AMD EPYC, Intel Xeon).", "HSE06 single point, 4 runs (150 atoms): 478 to 861 s each on 16 vCPUs (AMD EPYC, Intel Xeon)."]}